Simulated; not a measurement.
{"formula": "AgSnTeO6", "space_group": "C2/c", "property": "infrared spectrum", "method": {"name": "r²SCAN, from the harmonic vibrations at Γ and the Born charges, with those charges from Berry phases, and with the electronic permittivity in HSE06", "program": "dft", "known_error": "In our tests of r²SCAN on 200 measured infrared and Raman lines of 41 crystals, half of the frequencies were within 1.6% and nine in ten within 7%, soft ones worst, but no intensity was compared with a measurement; none of those tests was on a magnet."}, "notes": ["In our tests HSE06's electronic permittivity was 5% below the measured one in MnO, and 7 to 25% below PBEsol+U's in four oxides.", "By symmetry, the optical modes are 11Ag + 13Bg, seen in Raman spectra alone; and 13Au + 14Bu, seen in infrared spectra alone.", "Only a few kinds of bond are examined in naming a mode's motion, so it may also stretch others.", "The magnetic order has less symmetry than the atoms, and the modes are averaged over its domains, so any splitting that it causes is left out.", "The lines are at their harmonic, transverse frequencies. Stability away from Γ wasn't calculated. Intensities are areas, averaged over directions and for a mole of the formula as it's written. A relative one has the largest as 100, and is null where symmetry forbids the line. Brackets give the direction of the field that is absorbed. Only the main shares of the kinetic energy are given.", "The values leave out spin–orbit coupling.", "The remaining notes are on the crystal's structure and ground state.", "r²SCAN can choose the wrong magnetic order, or give one to a crystal that really has none."], "caution": "The crystal's structure or ground state is in some doubt; see the notes after the results.", "values": {"infrared_active_lines": 27, "strongest_line_cm-1": 532, "its_intensity_km_per_mol": 1539, "total_intensity_km_per_mol": 6281, "highest_polar_longitudinal_frequency_cm-1": 709, "lines": [{"frequency_cm-1": 51, "symmetry": "Bg", "relative_intensity": null, "raman_active": true, "kinetic_energy": "Sn 39%, Te 33%, O 28%"}, {"frequency_cm-1": 63, "symmetry": "Ag", "relative_intensity": null, "raman_active": true, "kinetic_energy": "Te 40%, Sn 34%, O 26%"}, {"frequency_cm-1": 89, "symmetry": "Bu (⊥ b)", "relative_intensity": 0, "raman_active": false, "kinetic_energy": "Ag 92%"}, {"frequency_cm-1": 96, "symmetry": "Au (∥ b)", "relative_intensity": 0, "raman_active": false, "kinetic_energy": "Ag 88%"}, {"frequency_cm-1": 104, "symmetry": "Bg", "relative_intensity": null, "raman_active": true, "kinetic_energy": "Sn 80%, O 17%"}, {"frequency_cm-1": 125, "symmetry": "Bg", "relative_intensity": null, "raman_active": true, "kinetic_energy": "Te 72%, O 19%"}, {"frequency_cm-1": 128, "symmetry": "Bu (⊥ b)", "relative_intensity": 2, "raman_active": false, "kinetic_energy": "Sn 48%, Te 37%"}, {"frequency_cm-1": 134, "symmetry": "Au (∥ b)", "relative_intensity": 0, "raman_active": false, "kinetic_energy": "Ag 90%"}, {"frequency_cm-1": 151, "symmetry": "Bu (⊥ b)", "relative_intensity": 5, "raman_active": false, "kinetic_energy": "Ag 64%, O 19%, Sn 15%"}, {"frequency_cm-1": 160, "symmetry": "Bu (⊥ b)", "relative_intensity": 4, "raman_active": false, "kinetic_energy": "Ag 70%, O 17%"}, {"frequency_cm-1": 174, "symmetry": "Au (∥ b)", "relative_intensity": 0, "raman_active": false, "kinetic_energy": "Ag 76%, O 16%"}, {"frequency_cm-1": 194, "symmetry": "Bu (⊥ b)", "relative_intensity": 0, "raman_active": false, "kinetic_energy": "O 81%"}, {"frequency_cm-1": 209, "symmetry": "Au (∥ b)", "relative_intensity": 1, "raman_active": false, "kinetic_energy": "O 74%"}, {"frequency_cm-1": 215, "symmetry": "Ag", "relative_intensity": null, "raman_active": true, "kinetic_energy": "O 86%"}, {"frequency_cm-1": 222, "symmetry": "Bg", "relative_intensity": null, "raman_active": true, "kinetic_energy": "O 86%"}, {"frequency_cm-1": 262, "symmetry": "Bu (⊥ b)", "relative_intensity": 0, "raman_active": false, "kinetic_energy": "O 64%, Te 19%"}, {"frequency_cm-1": 266, "symmetry": "Bg", "relative_intensity": null, "raman_active": true, "kinetic_energy": "O 78%"}, {"frequency_cm-1": 275, "symmetry": "Au (∥ b)", "relative_intensity": 18, "raman_active": false, "kinetic_energy": "Sn 54%, O 31%"}, {"frequency_cm-1": 278, "symmetry": "Ag", "relative_intensity": null, "raman_active": true, "kinetic_energy": "Sn 52%, O 32%, Te 16%"}, {"frequency_cm-1": 295, "symmetry": "Bu (⊥ b)", "relative_intensity": 13, "raman_active": false, "kinetic_energy": "O 70%, Sn 18%"}, {"frequency_cm-1": 297, "symmetry": "Bg", "relative_intensity": null, "raman_active": true, "kinetic_energy": "O 68%, Sn 26%"}, {"frequency_cm-1": 312, "symmetry": "Bu (⊥ b)", "relative_intensity": 16, "raman_active": false, "kinetic_energy": "Te 44%, O 41%"}, {"frequency_cm-1": 315, "symmetry": "Au (∥ b)", "relative_intensity": 0, "raman_active": false, "kinetic_energy": "O 99%"}, {"frequency_cm-1": 318, "symmetry": "Bg", "relative_intensity": null, "raman_active": true, "kinetic_energy": "O 53%, Te 39%"}, {"frequency_cm-1": 321, "symmetry": "Au (∥ b)", "relative_intensity": 11, "raman_active": false, "kinetic_energy": "O 73%, Te 23%"}, {"frequency_cm-1": 327, "symmetry": "Ag", "relative_intensity": null, "raman_active": true, "kinetic_energy": "O 94%"}, {"frequency_cm-1": 336, "symmetry": "Ag", "relative_intensity": null, "raman_active": true, "kinetic_energy": "O 82%, Te 18%"}, {"frequency_cm-1": 441, "symmetry": "Bg", "relative_intensity": null, "raman_active": true, "kinetic_energy": "O 94%", "motion": "stretches Sn–O"}, {"frequency_cm-1": 474, "symmetry": "Ag", "relative_intensity": null, "raman_active": true, "kinetic_energy": "O 97%", "motion": "stretches Sn–O"}, {"frequency_cm-1": 474, "symmetry": "Au (∥ b)", "relative_intensity": 13, "raman_active": false, "kinetic_energy": "O 95%", "motion": "stretches Sn–O"}, {"frequency_cm-1": 476, "symmetry": "Bu (⊥ b)", "relative_intensity": 55, "raman_active": false, "kinetic_energy": "O 93%", "motion": "stretches Sn–O"}, {"frequency_cm-1": 510, "symmetry": "Bu (⊥ b)", "relative_intensity": 49, "raman_active": false, "kinetic_energy": "O 90%", "motion": "stretches Sn–O"}, {"frequency_cm-1": 512, "symmetry": "Bg", "relative_intensity": null, "raman_active": true, "kinetic_energy": "O 92%", "motion": "stretches Sn–O"}, {"frequency_cm-1": 532, "symmetry": "Bu (⊥ b)", "relative_intensity": 100, "raman_active": false, "kinetic_energy": "O 81%", "motion": "stretches Sn–O and Te–O"}, {"frequency_cm-1": 543, "symmetry": "Ag", "relative_intensity": null, "raman_active": true, "kinetic_energy": "O 93%", "motion": "stretches Sn–O"}, {"frequency_cm-1": 548, "symmetry": "Au (∥ b)", "relative_intensity": 57, "raman_active": false, "kinetic_energy": "O 91%", "motion": "stretches Sn–O"}, {"frequency_cm-1": 556, "symmetry": "Bg", "relative_intensity": null, "raman_active": true, "kinetic_energy": "O 94%", "motion": "stretches Te–O and Sn–O"}, {"frequency_cm-1": 561, "symmetry": "Ag", "relative_intensity": null, "raman_active": true, "kinetic_energy": "O 98%", "motion": "stretches Te–O"}, {"frequency_cm-1": 565, "symmetry": "Au (∥ b)", "relative_intensity": 15, "raman_active": false, "kinetic_energy": "O 97%", "motion": "stretches Te–O"}, {"frequency_cm-1": 574, "symmetry": "Bu (⊥ b)", "relative_intensity": 5, "raman_active": false, "kinetic_energy": "O 99%", "motion": "stretches Te–O"}, {"frequency_cm-1": 577, "symmetry": "Bg", "relative_intensity": null, "raman_active": true, "kinetic_energy": "O 89%", "motion": "stretches Sn–O and Te–O"}, {"frequency_cm-1": 615, "symmetry": "Ag", "relative_intensity": null, "raman_active": true, "kinetic_energy": "O 100%", "motion": "stretches Sn–O"}, {"frequency_cm-1": 624, "symmetry": "Au (∥ b)", "relative_intensity": 3, "raman_active": false, "kinetic_energy": "O 99%", "motion": "stretches Sn–O"}, {"frequency_cm-1": 632, "symmetry": "Bu (⊥ b)", "relative_intensity": 24, "raman_active": false, "kinetic_energy": "O 92%", "motion": "stretches Te–O"}, {"frequency_cm-1": 635, "symmetry": "Ag", "relative_intensity": null, "raman_active": true, "kinetic_energy": "O 95%", "motion": "stretches Te–O"}, {"frequency_cm-1": 639, "symmetry": "Bg", "relative_intensity": null, "raman_active": true, "kinetic_energy": "O 91%", "motion": "stretches Te–O"}, {"frequency_cm-1": 651, "symmetry": "Au (∥ b)", "relative_intensity": 2, "raman_active": false, "kinetic_energy": "O 96%", "motion": "stretches Te–O"}, {"frequency_cm-1": 661, "symmetry": "Bu (⊥ b)", "relative_intensity": 9, "raman_active": false, "kinetic_energy": "O 95%", "motion": "stretches Te–O"}, {"frequency_cm-1": 661, "symmetry": "Bg", "relative_intensity": null, "raman_active": true, "kinetic_energy": "O 90%", "motion": "stretches Te–O"}, {"frequency_cm-1": 684, "symmetry": "Ag", "relative_intensity": null, "raman_active": true, "kinetic_energy": "O 99%", "motion": "stretches Te–O"}, {"frequency_cm-1": 686, "symmetry": "Au (∥ b)", "relative_intensity": 2, "raman_active": false, "kinetic_energy": "O 99%", "motion": "stretches Te–O"}]}, "structure": {"cell": {"a": 5.2, "b": 9.409, "c": 9.543, "beta": 91.58}, "sites": [["Ag", "4a", 0, 0, 0], ["Sn", "4e", 0, 0.3049, 0.25], ["Te", "4e", 0, 0.6352, 0.25], ["O", "8f", 0.1466, 0.4796, 0.36], ["O", "8f", 0.1772, 0.2248, 0.8605], ["O", "8f", 0.1978, 0.149, 0.3668]], "relaxed_in": "r²SCAN", "starting_structure": "a calculated one from the Alexandria database"}, "ground_state": {"method": "r²SCAN", "program": "dft", "energy_above_hull_meV_per_atom": 40, "magnetic_order": "antiferromagnetic"}, "notes_on_the_results": {"notes": ["The Born charges, as means over directions and each element's atoms, are 2.53 for Ag, 4.12 for Sn, 5.34 for Te and −2.00 for O. A line's dipole needn't follow from the mean Born charges, since their principal values run from 1.65 to 3.23 for Ag, from 2.92 to 5.23 for Sn, from 4.43 to 7.09 for Te and from −2.97 to −1.06 for O.", "The remaining notes are on the crystal's structure and ground state.", "The crystal's relaxation began in space group P-31c with 18 atoms in the primitive cell, and didn't keep that symmetry.", "Against the structure on which the magnetic orders were first compared, the lowest one's relaxation strains the crystal by up to 2.6% and shifts atoms by up to 0.35 Å.", "Without a U, the gap in r²SCAN of a compound with moments on an open d shell can be several times too narrow."]}, "run_times": {"this_property": ["r²SCAN finite-difference Γ-point phonons with their ground state (18 atoms, 160 k-points, spin-polarised): 46 min on 16 vCPUs (Intel Xeon).", "r²SCAN single point with Berry-phase polarisation, 55 runs (18 atoms, 196 k-points, spin-polarised): 22 s to 1.7 min each on 16 vCPUs, summing to 54 min.", "HSE06 single point (18 atoms, 40 k-points, spin-polarised): 53 s on 16 vCPUs (AMD EPYC).", "HSE06 DFPT permittivity and Born charges with their ground state (18 atoms, 40 k-points, further k-points of its own for the field's response, spin-polarised): 29 min on 32 vCPUs (Intel Xeon).", "Together these used 43 vCPU-hours."]}}